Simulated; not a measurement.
{"material": "amorphous Sb₃₂As₁₃Te₅₅", "nominal_atomic_percent": {"As": 13.0, "Sb": 32.0, "Te": 55.0}, "how_its_cells_were_made": "A learned potential (a NEP) cooled 6 melts of about 100 atoms (starting temperature 1200 K) at 0.7 to 6.3 K/ps, under 0.3 GPa, and another, PET-MAD, annealed them. VASP, in r²SCAN+rVV10 without spin, then relaxed each glass's atoms and volume at 0 K. The melts were cooled under a load, which was chosen to bring six trial glasses near their measured densities. So fast a quench leaves more disorder than a real glass has, and the composition may really crystallise or unmix.", "remarks": ["Some of these results are doubtful; see the notes after them."], "cell": "Number 1 of 5. One cell's values scatter about the glass's.", "atoms_in_the_cell": {"As": 13, "Sb": 31, "Te": 54}, "structure": {"method": "A learned potential's quench, last relaxed in r²SCAN+rVV10 by our DFT code.", "cubic_cell_side_angstrom": 14.939, "positions_angstrom": {"As": [[12.59, 4.04, 1.04], [0.4, 11.44, 2.95], [12.57, 2.8, 13.82], [10.79, 13.44, 10.82], [8.27, 13.64, 5.57], [11.72, 11.22, 10.24], [7.99, 13.33, 13.77], [5.86, 6.89, 13.5], [9.27, 10.15, 12.55], [6.06, 9.42, 13.57], [5.27, 7.1, 8.72], [10.17, 12.44, 13.05], [6.04, 9.77, 2.35]], "Sb": [[10.93, 6.21, 3.44], [13.78, 9.56, 4.23], [5.1, 4.1, 1.08], [1.74, 14.53, 10.55], [4.25, 13.56, 14.87], [1.88, 4.32, 12.16], [12.81, 3.43, 5.01], [10.46, 4.23, 12.73], [5.16, 11.35, 8.9], [4.67, 2.01, 4.43], [11.64, 14.92, 14.36], [9.35, 14.48, 7.91], [13.52, 8.64, 8.29], [9.6, 9.56, 5.84], [13.47, 10.49, 12.65], [0.68, 0.92, 6.89], [1.52, 1.64, 13.55], [10.61, 5.69, 7.93], [2.55, 5.02, 7.22], [4.2, 12.34, 4.85], [2.17, 11.99, 11.86], [10.48, 11.78, 1.57], [2.12, 8.63, 12.99], [6.9, 5.16, 9.76], [5.91, 0.8, 10.41], [14.15, 7.15, 0.88], [6.85, 5.7, 5.28], [1.57, 12.03, 7.13], [0.74, 0.65, 2.62], [9.47, 9.81, 9.86], [13.41, 3.0, 9.73]], "Te": [[6.72, 6.4, 0.96], [2.5, 10.41, 9.49], [0.86, 9.24, 6.56], [13.61, 5.2, 7.92], [7.95, 12.78, 9.64], [12.23, 1.9, 2.55], [11.8, 7.7, 6.1], [3.49, 14.87, 2.77], [12.75, 1.29, 6.88], [12.31, 11.24, 7.7], [5.23, 3.92, 7.09], [4.18, 9.86, 0.45], [1.46, 13.42, 14.81], [0.32, 9.69, 0.04], [1.09, 2.65, 4.7], [4.49, 7.19, 4.67], [9.56, 0.46, 4.17], [4.31, 1.25, 13.72], [11.09, 7.45, 10.23], [8.65, 7.9, 3.62], [13.95, 4.62, 12.2], [4.9, 12.44, 12.24], [14.87, 13.19, 4.86], [10.08, 5.04, 0.95], [0.27, 7.14, 3.48], [10.54, 2.98, 10.15], [7.91, 9.81, 0.46], [8.97, 14.27, 1.35], [2.64, 10.21, 3.42], [1.66, 2.86, 8.84], [6.87, 2.54, 2.7], [5.49, 10.18, 6.35], [14.74, 8.29, 11.31], [5.89, 14.76, 6.01], [13.1, 14.51, 11.91], [8.0, 7.27, 7.37], [3.42, 5.0, 3.23], [14.64, 13.34, 8.97], [1.16, 3.03, 1.02], [12.98, 12.96, 0.94], [5.21, 3.47, 11.28], [11.31, 8.86, 13.49], [8.06, 6.55, 12.09], [2.81, 6.54, 9.59], [2.23, 6.12, 14.36], [3.71, 14.42, 8.54], [8.36, 0.59, 12.38], [6.33, 12.29, 2.96], [11.03, 11.69, 4.34], [8.68, 2.65, 14.31], [9.97, 3.96, 5.29], [6.01, 8.99, 10.35], [12.04, 8.78, 1.97], [7.68, 1.81, 8.4]]}}, "density": {"method": "The volume that VASP's r²SCAN+rVV10 gave after the learned potential's quench.", "known_error": "It was about 4% under the measured density in 32 chalcogenide glasses and films.", "g_per_cm3": 5.8}, "thermal_conductivity": {"method": "Calculated by the harmonic theory of Allen and Feldman, in r²SCAN+rVV10 without spin, by our plane-wave PAW DFT code. That relaxed the cell's atoms again at its volume, to 0.003 eV/Å, and found its force constants by perturbation theory, at 300 eV and Γ. They were interpolated to 4×4×4 wavevectors. The long-ranged forces of the Born charges are left out in this cell, where the filled and empty levels at that k-point, which may be a defect's, lie within 0.5 eV, and the levels there are smeared by 0.05 eV. A mode's diffusivity sums its couplings to the others by the heat flux, and we gave that sum's delta function a Gaussian's standard deviation of 0.27 meV, which is four spacings of the lower half of the modes. The modes have Bose–Einstein statistics, and the structure is frozen at every temperature. Anharmonicity, the long free paths of sound waves, any electrons' heat and a film's interfaces are left out.", "known_error": "It usually reads low, and it failed its check on changes. For about 35 chalcogenide glasses and films at room temperature, it gave a median of about 0.75 of the measured value, and 0.6 to 1.15 for eight in ten. Most bulk selenides read about 0.7, as did Ge₂Sb₂Te₅, the best-measured film, while one laboratory's films and two Te-rich glasses mostly read high. It followed the changes among bulk Ge–Ga–Se glasses, but among like tellurides it did worse than assuming none. Other temperatures are unchecked, and many such glasses soften or crystallise below 600 K.", "cautions": ["Some of these results are doubtful; see the notes after them."], "at_300_k_w_per_m_k": 0.173, "along_x_y_and_z_at_300_k_w_per_m_k": [0.152, 0.166, 0.201], "by_temperature_w_per_m_k": {"100 K": 0.163, "150 K": 0.169, "200 K": 0.171, "250 K": 0.173, "300 K": 0.173, "400 K": 0.174, "500 K": 0.174, "600 K": 0.174}, "notes_on_the_results": {"cautions": ["In this cell, some interpolated modes away from Γ are imaginary, and are left out.", "In this cell, halving or doubling the Gaussian changes the value at 300 K by 12%.", "In this cell, halving or doubling the Gaussian changes the value at 100 K by 13%."]}}, "notes_on_the_results": {"remarks": ["3 of the 6 melts showed Bragg peaks at first, and ended amorphous only when cooled again, faster.", "1 of the 6 melts ended with crystallites or stacked layers, and is left out."]}, "run_times": ["r²SCAN+rVV10 relaxation, perturbation theory and Allen–Feldman sums in our DFT code (98 atoms): 3,223 s on 16 vCPUs (AMD EPYC)."]}